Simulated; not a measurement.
{"formula": "CaNiF5", "space_group": "P2_1/c", "property": "relaxed structure and formation energy", "method": {"name": "r²SCAN+U (U = 2.4 eV on Ni)", "program": "dft", "known_error": "On oxides and halides with a U in our tests, it missed measured formation enthalpies by 0.03 eV per atom and volumes by 1% on average. Its competing phases and elements may have used any of our builds. Put on one zero, their energies agreed within 0.13 meV per atom in nine of ten, but about one magnetic run in fifty ended in another state."}, "notes": ["A learned potential took the relaxation's first steps, and DFT finished it. No distortion of lower symmetry was looked for, except any that an order of spins or orbitals brings, so the crystal may be unstable against one.", "The hull is built from a list of measured and predicted phases of these elements, in the same method. Most of those were relaxed by a learned potential and then loosely by DFT, which in a few left the potential's cell as it was.", "The energies of the metals with a U, and of O₂, F₂ and Cl₂, each have a shift that is fitted to measured formation enthalpies.", "In our tests on fluorides of Cr and Co, the method favoured the metal's higher valence by about 0.2 eV per metal atom, which bears on the energy above the hull.", "A label such as F1 counts that element's sites, in the structure's order.", "The formation energy is relative to fcc Ca, Ni's fitted energy and F₂'s fitted energy.", "In our tests on five chlorides and bromides, the gap in r²SCAN with a U was up to 1.5 eV too narrow. We have tested no fluoride, whose gap may be several eV too narrow.", "r²SCAN+U can choose the wrong magnetic order, or give one to a crystal that really has none."], "caution": "Some of these results are doubtful; see the notes after them.", "values": {"formation_energy_eV_per_atom": -2.891, "energy_above_hull_meV_per_atom": 0, "band_gap_eV": 1.66, "gap_is_direct": true, "least_direct_gap_eV": 1.66, "density_g_per_cm3": 3.45, "volume_Å3_per_atom": 13.33, "magnetic_order": "antiferromagnetic", "kind_of_order_is_decided_in_this_method": true, "net_moment_μB_per_formula_unit": 0.0, "dimensions_of_bonding": 3, "is_polar": false, "nearest_neighbours_Å": {"Ni–F": 1.78, "Ca–F": 2.21}, "neighbours": {"Ca": "7 F at 2.21 to 2.41 Å", "Ni": "6 F at 1.78 to 2.01 Å [NiF₆ octahedron, uneven bonds, angles 83 to 95°]", "F1 and F2": "1 Ni at 1.82 to 1.84 Å and 2 Ca at 2.31 to 2.41 Å", "F3 and F5": "1 Ni at 1.78 to 1.79 Å and 1 Ca at 2.21 to 2.24 Å", "F4": "2 Ni at 2.00 and 2.01 Å (150° apart) and 1 Ca at 2.32 Å"}, "shortest_distances_of_other_pairs_Å": {"Ca–Ni": 3.39, "Ni–Ni": 3.87, "Ca–Ca": 3.9}, "lowest_mixture_of_other_formulas": [{"formula": "CaNiF6", "space_group": "R-3", "share_of_atoms": 0.571, "formation_energy_eV_per_atom": -2.594, "structure_is_from": "the Materials Project"}, {"formula": "CaF2", "space_group": "Fm-3m", "share_of_atoms": 0.214, "formation_energy_eV_per_atom": -4.259, "structure_is_from": "the Materials Project"}, {"formula": "NiF2", "space_group": "P4_2/mnm", "share_of_atoms": 0.214, "formation_energy_eV_per_atom": -2.309, "structure_is_from": "the Materials Project"}], "energy_above_that_mixture_meV_per_atom": -1}, "structure": {"cell": {"a": 5.273, "b": 9.802, "c": 7.739, "beta": 111.11}, "sites": [["Ca", "4e", 0.0325, 0.0216, 0.2574], ["Ni", "4e", 0.3723, 0.2461, 0.5955], ["F", "4e", 0.0858, 0.1272, 0.5495], ["F", "4e", 0.1373, 0.1126, 0.0049], ["F", "4e", 0.3457, 0.6417, 0.3655], ["F", "4e", 0.3405, 0.2003, 0.337], ["F", "4e", 0.4054, 0.6056, 0.8116]], "relaxed_in": "r²SCAN+U (U = 2.4 eV on Ni)", "before_relaxation": {"source": "a calculated one from the Materials Project", "space_group": "P2_1/c", "cell": {"a": 5.401, "b": 9.972, "c": 7.525, "beta": 110.16}, "sites": [["Ca", "4e", 0.0372, 0.022, 0.2585], ["Ni", "4e", 0.3891, 0.2473, 0.6004], ["F", "4e", 0.0955, 0.1252, 0.5557], ["F", "4e", 0.1368, 0.1155, 0.0002], ["F", "4e", 0.3372, 0.6375, 0.3691], ["F", "4e", 0.3588, 0.1931, 0.3421], ["F", "4e", 0.3966, 0.6039, 0.7995]]}}, "notes_on_the_results": {"notes": ["Through its 7 F, Ca shares edges with 2 Ca and 2 Ni, and corners with 4 Ni. Through its 6 F, Ni shares edges with 2 Ca, and corners with 4 Ca and 2 Ni (Ni–F–Ni 150°).", "Another structure of this formula, one from the Materials Project in space group C2/c, lies 1 meV per atom below the crystal, which counts as a tie, and its volume is about 3% larger.", "Occupations of the d shells' natural orbitals, out of 1 for each spin, with U = 2.4 eV on Ni: Ni, majority 1.00 × 3, 0.99, 0.45 and minority 1.00 × 3, 0.31, 0.19.", "The electrons with a U may settle in several states, and this is the lowest that a search found in this cell.", "The band gap is direct, at the zone-boundary point k = (0.5, 0, −0.5). The conduction bands are as low at the zone-boundary point k = (0.5, 0, 0), to within 0.01 eV. Here k is in the reciprocal axes of the conventional cell."]}, "run_times": {"relaxation_and_ground_state": ["The learned potential PET-OMat, first guess at the structure, which DFT may not use (28 atoms): 12 s on 4 vCPUs (AMD EPYC).", "r²SCAN+U single point, 18 runs (spin-polarised): from 13 s (28 atoms, 20 k-points, light settings) to 70 s (28 atoms, 24 k-points) on 16 vCPUs, summing to 9.2 min.", "r²SCAN+U single point, 7 runs (28 atoms, light settings): from 17 s (20 k-points) to 63 s (20 k-points, spin-polarised) on 4 vCPUs (Intel Xeon), summing to 4.8 min.", "r²SCAN+U search for the lowest filling of the orbitals, 3 runs (28 atoms, 6 k-points, spin-polarised, light settings): 57 s to 28 min each on 4 vCPUs (Intel Xeon), summing to 45 min.", "r²SCAN+U relaxation, 2 runs (28 atoms, spin-polarised): 46 s (48 k-points, 6 steps) and 58 s (36 k-points, 5 steps) on 16 vCPUs (Intel Xeon).", "r²SCAN+U single point with band energies, 2 runs (28 atoms, 108 k-points, spin-polarised): 45 s (bands at 84 k-points) and 2.8 min (bands at 107 k-points) on 16 vCPUs.", "Together these used 7.2 vCPU-hours."]}}